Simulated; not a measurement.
{"formula": "MgZn3F8", "space_group": "Cm", "property": "lattice thermal conductivity", "of": {"temperature_K": 600}, "method": {"name": "the phonons' Boltzmann equation with three-phonon, four-phonon and isotope scattering, and wave-like tunnelling between branches, on forces from r²SCAN", "program": "The DFT code, phono3py 4.13 and FourPhonon 1.3, with our own scripts for the force constants", "known_error": "In our tests near 300 K, some in PBEsol, crystals that were too anharmonic for this method or had imaginary modes came out at 0.3 to 4 times the measured value."}, "notes": ["Mg and Zn are ordered here on sites with like surroundings, over which a real sample may mix them at random. The conductivity is the ordered model's. Scattering by disorder is left out, so the disordered alloy's may be several times lower, above all where it mixes unlike masses.", "An element's sites are numbered in the order in which the structure lists them.", "Wavevectors q are in the reciprocal axes of the conventional cell.", "The remaining notes are on the crystal's structure and ground state.", "The gap of a halide in r²SCAN is typically 25 to 35% too narrow, by our tests."], "caution": "Some of these results are doubtful; see the notes after them.", "structure": {"cell": {"a": 12.755, "b": 3.901, "c": 6.671, "beta": 106.92}, "sites": [["Mg", "2a", 0, 0, 0], ["Zn", "2a", 0.1008, 0, 0.5893], ["Zn", "2a", 0.2994, 0, 0.0063], ["Zn", "2a", 0.3992, 0, 0.5939], ["F", "2a", 0.0616, 0, 0.2927], ["F", "2a", 0.1359, 0, 0.9172], ["F", "2a", 0.2637, 0, 0.6822], ["F", "2a", 0.3294, 0, 0.3028], ["F", "2a", 0.468, 0, 0.9502], ["F", "2a", 0.5605, 0, 0.5982], ["F", "2a", 0.8415, 0, 0.0003], ["F", "2a", 0.9359, 0, 0.6655]], "relaxed_in": "r²SCAN", "starting_structure": "a calculated one from the Alexandria database"}, "values": {"conductivity_W_per_m_K": null}, "ground_state": {"method": "r²SCAN", "program": "dft", "energy_above_hull_meV_per_atom": 68, "magnetic_order": "none"}, "notes_on_the_results": {"notes": ["The conductivity isn't settled, since in displacements as large as thermal motion's at 600 K the cubic forces are 31.7% of the harmonic ones, and we trust force constants of the lattice at rest only up to 30%. The fitted force constants give no imaginary phonon.", "Its phonons' widths are on average 21.7% of their frequencies, counting none as over 100%, where we trust this perturbation theory only up to 8%. Without four-phonon scattering, whose calculated rates are unsure once they are so high, the mean width would be 11.0%. The solution itself came to 1.17 W/(m K), as a mean over directions. That and the figures below may be far off, and count as no values. In our tests, crystals that were too anharmonic mostly came out at 0.4 to 0.9 times their measured conductivities, but CuI at 4 times. The force constants were fitted to the forces in 142 randomly displaced supercells, with Born charges found by perturbation theory with r²SCAN.", "By direction, the solution came to 1.03 W/(m K) along a, 1.31 along b and 1.16 along c.", "The heat capacity is 3.00 MJ/(m³ K). In displacements as large as classical thermal motion's, the cubic forces are 32% of the harmonic ones. The strongest bonds set that figure, which says little of a loosely held atom. Over all the modes, most of which carry little heat, the phonons' widths are on average 21.7% of their frequencies, and would be 11.0% without four-phonon scattering. Four-phonon collisions make 40% of the scattering of those that carry the heat.", "Half of the heat is carried by phonons below 43 cm⁻¹, and nine tenths below 295, in a spectrum that reaches 655 and whose widest gap runs from 532 to 583. Half is carried by free paths of over 4.8 nm, in modes that hold 0.60% of the heat capacity. Half is carried by phonons that are faster than 2.4 km/s, and half by those that live longer than 1.5 ps. These medians follow whichever modes still carry the heat, so more scattering can raise them.", "By frequency, in steps of 50 cm⁻¹ from zero, the shares of the heat are 60, 14, 5, 6, 4, 2, 4 and 2%, with 4% above 400. By branch, counted from the lowest at each wavevector, the first 6 carry 31, 31, 11, 1, 1 and 0%, and the other 30 together 25%.", "These are the 8 modes with the largest shares of the heat on this mesh of 910 wavevectors, each with its number of equivalent wavevectors, its frequency, speed and lifetime, and their joint share: branch 2 at q = (0, 1/13, 0), ×2, 15 cm⁻¹, 2.4 km/s, 22 ps, 3.0%; branch 2 at q = (1/5, 0, 0), ×2, 12 cm⁻¹, 3.5 km/s, 14 ps, 2.9%; branch 1 at q = (1/5, 1/13, 0), ×4, 19 cm⁻¹, 2.9 km/s, 8.3 ps, 2.7%; branch 3 at q = (1/5, 0, 0), ×2, 30 cm⁻¹, 5.4 km/s, 4.8 ps, 2.4%; branch 1 at q = (0, 1/13, 0), ×2, 10 cm⁻¹, 1.8 km/s, 32 ps, 2.4%; branch 2 at q = (0, 0, 1/7), ×2, 15 cm⁻¹, 1.9 km/s, 19 ps, 1.7%; branch 2 at q = (1/5, 1/13, 0), ×4, 23 cm⁻¹, 2.8 km/s, 5.6 ps, 1.7%; branch 3 at q = (0, 0, 1/7), ×2, 48 cm⁻¹, 6.2 km/s, 1.8 ps, 1.7%. The modes nearest Γ also stand for the longer waves that the mesh misses, so their shares, and those of the lowest frequencies, depend on the mesh. The four-phonon rates are sampled at random, so the lifetime and share of a mode that is scattered mostly that way can be far off.", "It would be 36% higher without four-phonon scattering, the same with one isotope of each element, and the same by relaxation times, which treat every collision as resisting the flow. Tunnelling between modes gives 60% of it, or 0.70 W/(m K), which is left out of the shares of the heat above. Our own correction for the longest sound waves, which phono3py's mesh samples poorly, gives 5% of the conductivity. In grains of 100 nm, whose walls scatter every phonon, it is 1.12 W/(m K), or 96% as much. That includes 0.70 W/(m K) of tunnelling, which was calculated again with the walls' scattering added to the modes' widths. Of the heat in those grains, tunnelling aside, half is carried below 45 cm⁻¹ and nine tenths below 319, and the lowest three branches carry 70%. With tunnelling, the conductivity within such a grain is 0.99 W/(m K) along a, 1.26 along b and 1.12 along c. Tunnelling isn't calculated again for the mean values without four-phonon scattering and with one isotope of each element, but is held at 0.70 W/(m K).", "By the fitted force constants, the lowest optical mode at Γ is 80 cm⁻¹, moving the atoms mostly along b, with 65% of its kinetic energy on Zn (31% on Zn2 and 28% on Zn1) and 34% on F (19% on F4); and the lowest mode of the waves that double the cell, at the zone-boundary point q = (1, 0, 0), is 27 cm⁻¹, moving the atoms mostly along b, with 54% of its kinetic energy on Zn (19% on Zn1 and 19% on Zn3) and 40% on F. Under 40 cm⁻¹ the fit can be off by tens of cm⁻¹, and can hide a weak instability. A mode can be low because its atoms are heavy, so these shares needn't show which atom is held most loosely.", "At 600 K its phonons are strongly damped. Heat then also shifts their frequencies, which is left out, and can change the value by a third or more.", "A separate calculation of its harmonic spectrum, by frozen waves, found no imaginary mode at its own wavevectors."]}, "run_times": {"this_property": ["Drawing of randomly displaced supercells: 2 s on 4 vCPUs (AMD EPYC).", "r²SCAN single point, 116 runs: from 6 s (36 atoms, 4 k-points) to 22 s (36 atoms, 12 k-points) on 4 vCPUs (AMD EPYC), summing to 25 min.", "r²SCAN single point, 30 runs (60 atoms): from 7 s (8 k-points) to 14 s (12 k-points) on 16 vCPUs (AMD EPYC), summing to 4.7 min.", "r²SCAN DFPT permittivity and Born charges with their ground state (12 atoms, 72 k-points, further k-points of its own for the field's response): 10 s on 16 vCPUs (AMD EPYC).", "phono3py and FourPhonon, phonon Boltzmann transport with three-phonon scattering and randomly sampled four-phonon processes, after a fit of force constants to given forces (12 atoms, 910 three-phonon q-points): 9.4 min on 16 vCPUs (AMD EPYC).", "Together these used 5.5 vCPU-hours."]}}